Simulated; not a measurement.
{"series": "Reduction of W(V) with n × fluoride, at a net charge of −1, to W(IV), with no proton", "what_changes": "the number of ligands, n", "about": "These values are gathered from the members' own records, and the series may have further members that aren't given here. A pair of members is compared in the methods that have both. The methods disagree on it if two put it in opposite orders, each by more than any stated margin, and it's otherwise too close to tell if one is within that margin. Signs are counted likewise. A percentage is null where the mean size is within the margin. Agreement between methods doesn't show that they're right.", "quantities": [{"quantity": "standard potential against the hydrogen electrode, in V, with 12 outer waters", "methods_and_checks": ["Single points in def2-TZVPD and SMD water, with any CCSD(T) in a local approximation (DLPNO) and near its basis limit, on B3LYP-D4's structures and vibrations of the lowest forms that a learned potential proposed, at 25 °C. Any CCSD(T) has ωB97M-V's outer waters. All methods share their arrangements, which scatter by about 6 kJ/mol a solute, so small differences between members may be chance. Against 76 potentials that were measured, or follow from measured constants, ωB97M-V's values with 12 outer waters were 0.20 V off on average (34% of their mean size), with a mean error of +0.12. The other methods' average misses were: PBE0-D3(BJ) 0.19, r²SCAN-D4 0.31, CCSD(T) 0.08 (on 12). Between like-charged cases that differ only in the ion or the ligand, the 104 changes were off by 35% of their measured mean size, and 96% of the 83 of 0.2 V or more had the right sign. Within one oxidation state, the 46 changes were off by 14% of their measured mean size, and 100% of the 35 of 0.2 V or more had the right sign. The check of ωB97M-V, whose marks were 0.3 V, 50% and 85%, was passed."], "members": [{"member": "n = 1", "note": "[WOF(OH)₃]⁻ + H₂O + e⁻ ⇌ [WF(OH)₅]²⁻.", "ωB97M-V": -1.28, "PBE0-D3(BJ)": -1.43, "r²SCAN-D4": -1.53}, {"member": "n = 2", "note": "[WOF₂(OH)₂]⁻ + H₂O + e⁻ ⇌ [WF₂(OH)₄]²⁻.", "ωB97M-V": -1.13, "PBE0-D3(BJ)": -1.25, "r²SCAN-D4": -1.38}, {"member": "n = 3", "note": "[WOF₃(OH)(H₂O)]⁻ + e⁻ ⇌ [WF₃(OH)₃]²⁻.", "ωB97M-V": -1.18, "PBE0-D3(BJ)": -1.2, "r²SCAN-D4": -1.4}, {"member": "n = 4", "note": "[WOF₄(H₂O)]⁻ + e⁻ ⇌ [WF₄(OH)₂]²⁻.", "ωB97M-V": -1.06, "PBE0-D3(BJ)": -1.09, "r²SCAN-D4": -1.25}], "agreement": {"margin": 0.05, "all methods": {"on_each_member's_sign": {"agree": 4, "disagree": 0}, "on_each_pair's_order": {"agree": 5, "disagree": 0, "too_close_to_tell": 1}}, "PBE0-D3(BJ) against ωB97M-V": {"on_each_member's_sign": {"agree": 4, "disagree": 0}, "on_each_pair's_order": {"agree": 5, "disagree": 0, "too_close_to_tell": 1}, "mean_difference": -0.08, "mean_absolute_difference_as_percent_of_the_mean_size": 6.9, "mean_absolute_difference_in_changes_between_members_as_percent_of_their_mean_size": 67.6}, "r²SCAN-D4 against ωB97M-V": {"on_each_member's_sign": {"agree": 4, "disagree": 0}, "on_each_pair's_order": {"agree": 5, "disagree": 0, "too_close_to_tell": 1}, "mean_difference": -0.227, "mean_absolute_difference_as_percent_of_the_mean_size": 19.6, "mean_absolute_difference_in_changes_between_members_as_percent_of_their_mean_size": 29.6}}}, {"quantity": "standard potential against the hydrogen electrode, in V, with no outer waters", "methods_and_checks": ["Single points in def2-TZVPD and SMD water, with any CCSD(T) in a local approximation (DLPNO) and near its basis limit, on B3LYP-D4's structures and vibrations of the lowest forms that a learned potential proposed, at 25 °C. Each species' form was chosen by ωB97M-V, allowing for outer waters, and so needn't be its lowest without them, or in another method. Against 76 potentials that were measured, or follow from measured constants, ωB97M-V's values with no outer waters were 0.47 V off on average (83% of their mean size), with a mean error of +0.43. The other methods' average misses were: PBE0-D3(BJ) 0.36, r²SCAN-D4 0.27, LC-ωPBE-D3(BJ) 0.44, CCSD(T) 0.29 (on 12). Between like-charged cases that differ only in the ion or the ligand, the 104 changes were off by 29% of their measured mean size, and 99% of the 83 of 0.2 V or more had the right sign. Within one oxidation state, the 46 changes were off by 18% of their measured mean size, and 100% of the 35 of 0.2 V or more had the right sign. The check of ωB97M-V, whose marks were 0.3 V, 50% and 85%, was missed."], "members": [{"member": "n = 1", "note": "[WOF(OH)₃]⁻ + H₂O + e⁻ ⇌ [WF(OH)₅]²⁻.", "ωB97M-V": -1.77, "PBE0-D3(BJ)": -2.09, "r²SCAN-D4": -2.19, "LC-ωPBE-D3(BJ)": -1.9}, {"member": "n = 2", "note": "[WOF₂(OH)₂]⁻ + H₂O + e⁻ ⇌ [WF₂(OH)₄]²⁻.", "ωB97M-V": -1.56, "PBE0-D3(BJ)": -1.87, "r²SCAN-D4": -1.97, "LC-ωPBE-D3(BJ)": -1.68}, {"member": "n = 3", "note": "[WOF₃(OH)(H₂O)]⁻ + e⁻ ⇌ [WF₃(OH)₃]²⁻.", "ωB97M-V": -1.4, "PBE0-D3(BJ)": -1.63, "r²SCAN-D4": -1.8, "LC-ωPBE-D3(BJ)": -1.48}, {"member": "n = 4", "note": "[WOF₄(H₂O)]⁻ + e⁻ ⇌ [WF₄(OH)₂]²⁻.", "ωB97M-V": -1.21, "PBE0-D3(BJ)": -1.44, "r²SCAN-D4": -1.61, "LC-ωPBE-D3(BJ)": -1.29}], "agreement": {"margin": 0.05, "all methods": {"on_each_member's_sign": {"agree": 4, "disagree": 0}, "on_each_pair's_order": {"agree": 6, "disagree": 0}}, "PBE0-D3(BJ) against ωB97M-V": {"on_each_member's_sign": {"agree": 4, "disagree": 0}, "on_each_pair's_order": {"agree": 6, "disagree": 0}, "mean_difference": -0.272, "mean_absolute_difference_as_percent_of_the_mean_size": 18.4, "mean_absolute_difference_in_changes_between_members_as_percent_of_their_mean_size": 19.0}, "r²SCAN-D4 against ωB97M-V": {"on_each_member's_sign": {"agree": 4, "disagree": 0}, "on_each_pair's_order": {"agree": 6, "disagree": 0}, "mean_difference": -0.408, "mean_absolute_difference_as_percent_of_the_mean_size": 27.4, "mean_absolute_difference_in_changes_between_members_as_percent_of_their_mean_size": 3.8}, "LC-ωPBE-D3(BJ) against ωB97M-V": {"on_each_member's_sign": {"agree": 4, "disagree": 0}, "on_each_pair's_order": {"agree": 6, "disagree": 0}, "mean_difference": -0.102, "mean_absolute_difference_as_percent_of_the_mean_size": 6.9, "mean_absolute_difference_in_changes_between_members_as_percent_of_their_mean_size": 10.3}}}]}